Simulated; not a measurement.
{"step": "Al(CH3)3Cl* → Al(CH3)2Cl* + CH3*", "face": "W(110)", "about": "Part of a network of reactions for the thermal atomic layer deposition of W on itself. The slab was cut from the crystal at rev-vdW-DF2's lattice (a = 3.172 Å), and is 6.7 Å thick, with its lowest 50% of atoms held. In rev-vdW-DF2's tests of this slab with Cl, CO and an adatom, a finer k-mesh than the energies' moved an energy of adsorption by up to 0.04 eV (2.1%), a wider cell (where the site was the same) by 0.010 eV (0.5%), and more held layers by 0.02 eV (0.8%), where the percentages are of those energies' mean size.", "method": "Plane-wave PAW DFT in our DFT code. rev-vdW-DF2 made the structures and vibrations, from starts that learned potentials proposed, and r²SCAN+rVV10, optB88-vdW and RPBE are single points on those structures. optB88-vdW is close kin to rev-vdW-DF2, so their agreement shows little, and RPBE has no dispersion, so it binds large fragments too weakly. A star marks what is adsorbed. Each fragment is alone in its cell on a clean face, where a film that grows is crowded and rough. Energies are electronic, with no zero-point energy unless they say so. The slab is W64, with its lowest 32 atoms held, in a cell of 1.14 nm² by 25 Å, with a dipole correction. Its k-mesh is 3×3 for structures and 3×3 for energies, which are extrapolated from a Gaussian smearing of 0.2 eV. Each energy had a search for lower electronic states. rev-vdW-DF2's also tested for a magnet, and the other methods have spin only where it found one. Wavenumbers are with the slab held still, so by the reduced mass the stretch of a bond to one of its atoms is too low, by up to about half where that atom is much the lighter. Reactants and products are each at their lowest found, and apart, from runs that aren't among those timed here. For a metal complex that any cycle doses, a whole silane, H2, O2, O3 and N2O, that is only among the forms in which it lands from the gas. Atoms count as bonded within 1.22 times the sum of their covalent radii plus 0.1 Å, and hollows of different stacking aren't told apart.", "search": "The learned potential PET-MAD began 36 scans and 80 guesses with the bonds half made, and refined the lowest, which it also tried at 24 other places. Another learned potential climbed from 32 copies of the lowest tops. A second search began from a low pose of Al(CH3)3Cl* that DFT had relaxed, and DFT also tried pulling that apart. DFT tried 5 of the lowest paths, and a lower one may exist. Moves between sites and conformers are taken to be faster than the step. One calculator jumped between all these structures, which is the likely cause of any warning on its trajectory's energy.", "known_errors": ["Against 15 barriers of small molecules on Ru, Rh, Ir and NiAl, derived from measurements (three are those of functionals that match molecular beams, one of them RPBE), the mean absolute error was 0.41 eV (46% of the mean size) in rev-vdW-DF2, 0.50 (55%) in r²SCAN+rVV10, 0.35 (39%) in optB88-vdW and 0.16 (18%) in RPBE. On average rev-vdW-DF2 put the 7 from the gas 0.56 eV (77%) too low, the 5 splittings on the surface 0.29 eV (31%) too low and the 3 recombinations 0.28 eV (22%) too high. In rev-vdW-DF2, 29 differences between them of over 0.2 eV (0.87 on average) were 58% off, and 86% had the right sign. So rev-vdW-DF2 missed our pass mark (0.2 eV and 25%, with differences under 50% off and 85% right in sign). RPBE met it. Trends between faces are barely tested. No measured case had a halogen, a precursor or a large ligand, or was on Mo or a silicide.", "In all 26 whole reactions that were checked against tabulated enthalpies (of metal halides, carbonyls and RuO₄), all four methods put the way from the gaseous precursor to the film too far uphill, by a mean 1.6 to 1.9 eV a molecule (47% to 57% of the mean size). Their spread doesn't show this error, and how it's shared among the steps is unknown.", "A random 162 steps were searched again on PET-MAD alone, about three times as hard and from another seed. In rev-vdW-DF2 its top was over 0.1 eV lower (about 14% of a typical barrier) in 24, and that much higher in 11. Only 10 of the lower ones were converged saddles that lead to the products, and those were at most 0.5 eV lower.", "As a test of the program alone, VASP made r²SCAN+rVV10 single points on the same structures for 1099 steps of smaller fragments without spin. Its barriers differed from our DFT code's by a mean 0.004 eV (0.6% of their mean size), and by at most 0.03."], "outcome": "The top is a saddle that was converged on DFT's forces, with a negative curvature along its mode. DFT relaxations from its two sides gave the structures before and after it. Those could stop at 0.05 eV/Å, so either may be a shelf and no true minimum. The Al–C distance is already 2.69 Å in the minimum before this saddle, as such a bond is stretched in the reactant too.", "top_above_the_reactants_eV": {"rev-vdW-DF2": 0.03, "r²SCAN+rVV10": 0.02, "optB88-vdW": 0.04, "RPBE": 0.03, "range": "0.02 eV, of values near zero (0.02 eV without RPBE)"}, "reaction_energy_eV": {"rev-vdW-DF2": -0.26, "r²SCAN+rVV10": -0.3, "optB88-vdW": -0.28, "RPBE": -0.4, "range": "0.14 eV, 45% of their mean size (0.04 eV without RPBE)", "signs": "agree"}, "rates": {"about": "By transition-state theory, at kT/h over the highest in free energy of the top and the two sides, with no tunnelling, diffusion or count of equivalent paths. Where two fragments meet, a constant is per site, and is to be multiplied by both coverages. The adsorbate's atoms vibrate harmonically on a rigid slab, with imaginary modes and those under 50 cm⁻¹ raised to that, which understates the entropy of what is loosely bound.", "°C": [200, 300, 400], "forward": {"rev-vdW-DF2_zero_point_change_to_the_top_eV": -0.01, "rev-vdW-DF2_prefactor_over_the_top_at_300_°C_per_s": "3.1e+12", "log10_rate_constant_per_s": {"rev-vdW-DF2": [12.3, 12.3, 12.4], "r²SCAN+rVV10": [12.5, 12.5, 12.5], "optB88-vdW": [12.2, 12.3, 12.3], "RPBE": [12.3, 12.3, 12.4], "range": [0.3, 0.2, 0.2], "range_without_RPBE": [0.3, 0.2, 0.2]}}, "backward": {"rev-vdW-DF2_zero_point_change_to_the_top_eV": 0.01, "rev-vdW-DF2_prefactor_over_the_top_at_300_°C_per_s": "2.7e+12", "log10_rate_constant_per_s": {"rev-vdW-DF2": [9.1, 9.7, 10.1], "r²SCAN+rVV10": [8.9, 9.5, 10.0], "optB88-vdW": [8.8, 9.5, 9.9], "RPBE": [7.6, 8.5, 9.1], "range": [1.5, 1.2, 1.0], "range_without_RPBE": [0.3, 0.2, 0.2]}}}, "in_rev-vdW-DF2": {"apart": {"Al(CH3)3Cl*": "Al to 3 W; C to 2 W; H to 1 W; C to 1 W; Cl to 3 W", "Al(CH3)2Cl*": "Al to 3 W; C to 1 W; Cl to 1 W", "CH3*": "C to 3 W"}, "along_the_path": {"before": {"eV_against_the_top_on_the_structures_mesh": -0.03, "parting_Al1–C2_Å": 2.69, "bonded": "Al to 3 W; C to 2 W; H to 1 W; C to 1 W; Cl to 3 W"}, "top": {"eV_against_the_top_on_the_structures_mesh": 0.0, "parting_Al1–C2_Å": 2.9, "bonded": "Al to 3 W; C to 2 W; H to 1 W; C to 1 W; Cl to 3 W"}, "after": {"eV_against_the_top_on_the_structures_mesh": -0.19, "parting_Al1–C2_Å": 3.27, "bonded": "Al to 3 W; C to 3 W; H to 1 W (×2); C to 1 W; Cl to 3 W"}}, "at_the_top": {"bonds_to_the_slab_Å": {"Al1–W(s)": [2.7, 2.77, 2.86], "C2–W(s)": [2.32, 2.42], "H5–W(s)": [2.02], "C6–W(s)": [2.55], "Cl14–W(s)": [2.56, 2.58, 2.65]}, "own_bonds_Å": {"C2–H5": 1.16, "Al1–C6": 2.05, "Al1–C10": 1.97}, "bader_charge_e": -0.83, "bader_charges_e": {"Al1": 1.75, "C2": -0.47, "C6": -0.75, "C10": -0.7, "Cl14": -0.65}, "work_function_eV": {"clean": 5.02, "with_it": 4.42}, "d_band_centre_of_the_bonded_atoms_when_clean_eV": 0.0, "largest_move_of_a_slab_atom_Å": 0.12, "wavenumbers_cm-1": "129i 75 81 110 116 117 140 144 157 202 222 248 251 282 319 404 450 494 618 620 627 644 681 755 1171 1177 1220 1312 1330 1367 1397 1404 1447 2333 2748 2830 2895 2917 2928 2987 3002 3012", "structure_Å": "Al1 0.00 0.00 2.28; C2 2.55 -1.33 1.95; H3 2.39 -2.35 2.37; H4 2.31 -0.64 2.77; H5 3.71 -1.26 2.01; C6 0.10 2.02 2.64; H7 0.27 2.96 2.07; H8 -0.85 2.17 3.18; H9 0.94 2.00 3.36; C10 -0.14 -0.88 4.04; H11 0.69 -0.61 4.71; H12 -0.15 -1.97 3.93; H13 -1.08 -0.59 4.54; Cl14 -2.86 -0.03 1.98; W(s) -1.48 -0.96 0.04; W(s) 0.35 1.69 0.12; W(s) 1.25 -0.91 0.07; W(s) 3.97 -0.93 0.03; W(s) -2.47 1.71 0.01; W(s) -4.30 -0.91 0.02"}}, "notes_on_the_results": {"doubts": ["Al(CH3)3Cl* is 1.35 eV higher in rev-vdW-DF2 in the lowest pose found with no bond past the usual limit."]}, "run_times": ["a search for a fragment's poses with the learned potential PET-MAD (78 atoms): 662 s on 16 vCPUs (AMD EPYC).", "a search for a step's saddles with the learned potential PET-MAD, 2 runs (78 atoms): 1,318 to 2,538 s each on 16 vCPUs (AMD EPYC, Intel Xeon).", "rev-vdW-DF2 search for a saddle and its ends in our DFT code, with the learned potential PET-MAD choosing the steps, 7 runs (78 atoms): 881 to 13,525 s each on 16 vCPUs (AMD EPYC, Intel Xeon).", "rev-vdW-DF2 relaxation of a slab in our DFT code (64 atoms): 78 s on 16 vCPUs (Intel Xeon).", "rev-vdW-DF2 single point on a slab in our DFT code, with a search for lower electronic states, 3 runs (64 to 78 atoms): 122 to 681 s each on 16 vCPUs (AMD EPYC, Intel Xeon).", "r²SCAN+rVV10 single point on a slab in our DFT code, with a search for lower electronic states, 2 runs (64 to 78 atoms): 151 to 240 s each on 16 vCPUs (AMD EPYC, Intel Xeon).", "optB88-vdW single point on a slab in our DFT code, with a search for lower electronic states, 2 runs (64 to 78 atoms): 45 to 186 s each on 16 vCPUs (AMD EPYC, Intel Xeon).", "RPBE single point on a slab in our DFT code, with a search for lower electronic states, 2 runs (64 to 78 atoms): 29 to 63 s each on 16 vCPUs (AMD EPYC).", "searches for saddles and their ends with a learned potential, and not DFT (78 atoms): 16 s on one shared H100.", "rev-vdW-DF2 relaxation of a held top in our DFT code, with the learned potential PET-MAD choosing the steps (78 atoms): 133 s on 16 vCPUs (AMD EPYC).", "rev-vdW-DF2 force constants of an adsorbate by finite differences in our DFT code, 3 runs (78 atoms): 792 to 936 s each on 16 vCPUs (AMD EPYC)."]}